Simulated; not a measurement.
{"formula": "FrU(PO4)2", "space_group": "P-3m1", "property": "band gap", "method": {"name": "HSE06, without phonons or spin–orbit coupling", "program": "dft", "known_error": "We have no test on such magnets, and in our tests on four magnetic dioxides of actinides HSE06 missed the measured gap by 0.3 eV on average."}, "notes": ["The least direct gap is taken within one spin.", "Spin–orbit coupling, which is left out, splits a partly filled f shell, and may change this gap markedly.", "The remaining notes are on the crystal's structure and ground state.", "Nearly all the compounds of Fr from which the hull is built are copies of like elements' compounds, so a missing competing phase is likelier than usual.", "The ground state's moments on uranium are the spins alone, without the orbital moments that spin–orbit coupling brings. The real moments on uranium, and their order, may be quite different, or they may vanish.", "r²SCAN+U can choose the wrong magnetic order, or give one to a crystal that really has none."], "caution": "The crystal's structure or ground state is in some doubt; see the notes after the results.", "structure": {"cell": {"a": 5.486, "c": 8.988}, "sites": [["Fr", "1a", 0, 0, 0], ["U", "1b", 0, 0, 0.5], ["P", "2d", "1/3", "2/3", 0.2919], ["O", "2d", "1/3", "2/3", 0.1274], ["O", "6i", 0.182, 0.818, 0.3598]], "relaxed_in": "r²SCAN+U (U = 1 eV on uranium)", "starting_structure": "a guess, made by putting other elements into another crystal's structure, with its cell estimated from like compounds, by learned potentials and a fit to DFT's volumes"}, "values": {"band_gap_eV": 4.0, "gap_type": "indirect", "valence_top_at": "A", "conduction_bottom_at": "L", "least_direct_gap_eV": 4.07, "least_direct_gap_at": "M", "band_gap_with_spin_orbit_eV": null, "sizes_of_the_largest_moments_within_atomic_spheres_μB": {"U": 0.88}}, "ground_state": {"method": "r²SCAN+U", "program": "dft", "energy_above_hull_meV_per_atom": 0, "band_gap_eV": 2.61, "band_gap_with_spin_orbit_eV": 2.33, "magnetic_order": "ferromagnetic", "kind_of_order_is_decided_in_this_method": false}, "notes_on_the_results": {"notes": ["Both edges belong to the majority spin.", "HSE06 with spin–orbit coupling isn't set up here for magnets. The change that the coupling makes in r²SCAN+U would leave a gap of 3.71 eV, but what it does to this partly filled shell there needn't hold in HSE06.", "The remaining notes are on the crystal's structure and ground state.", "The magnetic order is undecided, since the lowest states are too close to rank with confidence.", "The gap depends on the order: in r²SCAN+U and on the same k-points, another state, with opposed spins and no net moment, has a gap that is 0.06 eV wider."]}, "run_times": {"this_property": ["HSE06 single point with band energies, 2 runs (12 atoms, 36 k-points, bands at 3 k-points, spin-polarised): 99 s to 1.8 min each on 16 vCPUs (AMD EPYC).", "PBEsol+U single point, 2 runs (12 atoms, 18 k-points, spin-polarised): 15 to 16 s each on 4 vCPUs (Intel Xeon).", "PBEsol+U search for the lowest filling of the orbitals (12 atoms, 18 k-points, spin-polarised, light settings): 30 s on 4 vCPUs (Intel Xeon).", "Together these used 58 vCPU-minutes."]}}